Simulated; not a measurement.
{"property": "core-level binding energies and their shifts (XPS)", "surface": "α-cristobalite SiO₂(101) with 4.9 single silanols per nm²", "species": "HexSH (hexanethiol), adsorbed whole. No atom of it is within bonding distance of the surface. It accepts 1 hydrogen bond.", "structure_from": "r²SCAN+rVV10 in our DFT code relaxed it, after a search with a learned potential. It's the lowest structure found in which the adsorbate stays whole, and its reactions, which may lead lower, weren't searched for. In that functional it lies at -0.82 eV from the clean slab and the free adsorbate.", "series": ["Core levels after adsorption of H2S and the thiols, RSH, on α-cristobalite SiO₂(101) with 4.9 single silanols per nm², changing the group R", "Core levels after adsorption of HexSH on hydroxylated crystalline oxides, changing the oxide", "Core levels after adsorption of HexSH on the metals, nitrides and oxides that meet in selective deposition, changing the surface"], "slab": "The slab was cut from the bulk crystal, with two sheets of tetrahedra. Its lowest layers are held at the bulk's places, and their cut bonds are capped with H. Its top was annealed with the learned potential PET-MAD-S 1.6, and r²SCAN+rVV10 then chose among several forms. Here its cell has 64 O, 32 Si, 30 H, 6 C and S in all, on 1.63 nm², which makes 0.61 of the added species per nm².", "definition": "A binding energy is the energy that takes one electron out of that atom's core shell, with the other electrons relaxed and the nuclei held, as in the main line of an X-ray photoelectron spectrum (XPS). It counts from the clean face's vacuum level, with the substrate's own lines held where they are on the clean face, as spectra are aligned in practice. A measured spectrum counts from the sample's Fermi level, and so lies several eV lower, so it's the distances between the lines here, the substrate's included, that compare with one. A shift is this line less the other, so that a positive one is a higher binding energy. Its initial-state part is the change in the depth of the shell's Kohn–Sham level without a hole, and its final-state part is the rest, which is negative where the hole is better screened. Satellites, multiplets and vibrations are left out.", "method": "Plane-wave PAW DFT in VASP 6.6.1, in r²SCAN, HSE06 and PBEsol, all on that one structure, with a cutoff of 450 eV, real-space projectors, Gaussian smearing of 0.05 eV, the Γ point, and the Coulomb kernel cut off across the vacuum. The PAW files are O, Si_GW, H, C and S_GW. Each energy is the difference of two self-consistent total energies, with and without the hole (ΔSCF). The hole is spherical and has no spin, and the rest of the core is frozen. The runs have no spin. The electron leaves the slab. Our own classical correction turns the thin slab, with a hole in every cell, into a thick solid with one hole. It treats the hole as a charge in a layered dielectric (after Komsa and Pasquarello, Phys. Rev. Lett. 110, 095505, 2013), whose permittivity is the slab's own answer to a field in r²SCAN. With a hole the bands' fillings are held, with few or no empty bands, so VASP's warnings of too few bands and of their order are expected. The energy is minimised until a step gains under 3 meV, or for at most 16 steps (twice, if those still gain over 30), in PBEsol from the ground state's orbitals, and then in each other functional from the last one's. That aims at the state which grows out of the ground state, though where the hole pulls an empty level down, electrons can drift into it. Charges are Bader's, from critic2, and count the hole's own. They're only a rough guide to a shift, since a hole makes its atom's basin swell, and the border between two atoms of one element moves easily. So a species' gain of Bader electrons overstates what the hole draws from the slab, most of all where its atom is bonded to the surface. A bond here is a distance within about 0.4 Å of the sum of two covalent radii.", "scale": "The calculation gives only differences, so each functional is made to match one measured line of each element, which no shift depends on: S 2p3/2 at 170.2 eV in H2S gas (as given by Jolly, 1980); C 1s at 290.84 eV in CH4 gas (as given by Wang and Chong, 2025); O 1s at 539.9 eV in H2O gas (as given by Ozaki et al., 2016); Si 2p3/2 at 107.1 eV in SiH4 gas (our estimate from the 107.3 eV that Ozaki et al., 2016 give for Si 2p, which we take for the doublet's centre).", "known_errors": "Our lab check was on OH, water and small molecules on oxides, half of them on TiO₂. r²SCAN missed 14 measured shifts between two lines of one element in one sample by 0.30 eV on average, or 11% of their mean size (HSE06 by 0.31 eV and PBEsol by 0.29 eV), and by 1.1 at most, and had the right sign in 14 of the 14 of 0.2 eV or more. It missed 4 distances between lines of unlike elements by 0.34 eV on average, or 0.16% (HSE06 by 0.26 eV and PBEsol by 0.53 eV), and by 0.5 at most. That met our own marks. It had no case like this one, with such a species on this sort of substrate, so these values' errors may be larger. On the molecules by which we chose the PAW files, r²SCAN's shifts differed on average from those of all-electron PySCF, whose whole core relaxes, by 0.29 eV for S (6%; 6 molecules; 0.05 eV in the final-state part alone), 0.05 eV for C (1%; 10 molecules; 0.03 eV in the final-state part alone), 0.03 eV for O (2%; 8 molecules; 0.05 eV in the final-state part alone) and 0.18 eV for Si (7%; 6 molecules; 0.11 eV in the final-state part alone). In tests on a few insulators and semiconductors, a line moved by 0.03 eV on average and 0.16 at most with the holes twice as far apart, at the same coverage (21 holes, in PBEsol); by 0.03 eV on average and 0.10 at most with a thicker slab (9 holes, in PBEsol); by 0.01 eV on average and 0.08 at most with a finer k-mesh (15 holes, in PBEsol); by 0.03 eV on average and 0.13 at most with a cutoff of 600 eV and exact projectors (9 holes, in r²SCAN). Between our thin slabs of one compound, the distance of the substrate's own lines from each other varies by up to about 0.4 eV (0.7 in SrTiO₃). No shift of a surface species from a free molecule was checked against measurements, and such a one also has the error of the face's vacuum level. The lines are for this coverage, and include the field of the species in the other cells. In three PBEsol tests outside metals, a quarter of the coverage moved a line by 0.14 to 0.37 eV, or 14 to 27% of the species' change to the vacuum level. A line also depends on its structure: bonds 0.02 Å shorter moved one molecule's Hf 4f by 0.22 eV.", "substrate": {"about": "Its own lines are of a hole on one atom near the clean slab's middle, which is only 4 Å under its outermost atoms, moved by their initial-state shifts to the mean of that element's atoms there.", "binding_energy_eV": {"Si 2p3/2": {"r²SCAN": 108.64, "HSE06": 108.69, "PBEsol": 108.4}, "O 1s": {"r²SCAN": 537.97, "HSE06": 537.95, "PBEsol": 537.94}}, "electronic_permittivity_in_the_slab's_middle_in_r²SCAN": 2.2, "change_of_the_vacuum_level_from_the_clean_face's_in_r²SCAN_eV": -0.07}, "lines": [{"line": "S 2p3/2", "atom": "S1", "which_is": "S in HexSH (which has no bond to the surface), bonded to H and C", "atoms_like_it_with_itself": 1, "bond_lengths_ang": {"H": [1.34], "C": [1.83]}, "hydrogen_bonds": ["accepted from O, 2.22 Å from the H"], "height_over_the_clean_face's_outermost_heavy_atom_ang": 2.0, "binding_energy_eV": {"r²SCAN": 168.79, "HSE06": 168.81, "PBEsol": 168.8}, "in_r²SCAN": {"bader_charge_without_and_with_the_hole_e": [-0.07, -0.04], "species'_gain_of_bader_electrons_with_the_hole": 0.1, "correction_for_the_hole's_images_already_included_eV": 2.24}}, {"line": "C 1s", "atom": "C2", "which_is": "C in HexSH (which has no bond to the surface), bonded to 2 H, C and S", "atoms_like_it_with_itself": 1, "bond_lengths_ang": {"H": [1.09, 1.09], "C": [1.52], "S": [1.83]}, "height_over_the_clean_face's_outermost_heavy_atom_ang": 1.5, "binding_energy_eV": {"r²SCAN": 290.82, "HSE06": 290.84, "PBEsol": 290.81}, "in_r²SCAN": {"bader_charge_without_and_with_the_hole_e": [-0.1, -1.04], "species'_gain_of_bader_electrons_with_the_hole": 0.06, "correction_for_the_hole's_images_already_included_eV": 2.23}}, {"line": "C 1s", "atom": "C3", "which_is": "C in HexSH (which has no bond to the surface), bonded to 3 H and C", "atoms_like_it_with_itself": 1, "bond_lengths_ang": {"H": [1.09, 1.09, 1.09], "C": [1.52]}, "height_over_the_clean_face's_outermost_heavy_atom_ang": 1.3, "binding_energy_eV": {"r²SCAN": 289.61, "HSE06": 289.61, "PBEsol": 289.58}, "in_r²SCAN": {"bader_charge_without_and_with_the_hole_e": [-0.03, -1.09], "species'_gain_of_bader_electrons_with_the_hole": 0.04, "correction_for_the_hole's_images_already_included_eV": 2.21}}, {"line": "C 1s", "atom": "C4", "which_is": "C in HexSH (which has no bond to the surface), bonded to 2 H and 2 C", "atoms_like_it_with_itself": 4, "bond_lengths_ang": {"H": [1.1, 1.1], "C": [1.52, 1.52]}, "height_over_the_clean_face's_outermost_heavy_atom_ang": 2.4, "binding_energy_eV": {"r²SCAN": 289.87, "HSE06": 289.88, "PBEsol": 289.89}, "in_r²SCAN": {"bader_charge_without_and_with_the_hole_e": [0.04, -1.08], "species'_gain_of_bader_electrons_with_the_hole": 0.04, "range_of_the_like_atoms'_initial-state_shifts_from_this_one_eV": [-0.05, 0.38], "correction_for_the_hole's_images_already_included_eV": 2.3}}], "structure": {"about": "In Å, with z along the outward normal. The atoms with lines are numbered, and the rest of the species and the slab's nearest atoms follow.", "cell_ang": [[12.857, 0.0, 0.0], [-2.052, 12.692, 0.0], [0.0, 0.0, 22.0]], "atoms": ["S1 0.00 0.00 0.00", "C2 1.25 1.20 -0.59", "C3 5.32 -2.40 -0.73", "C4 4.63 -1.62 0.38", "C 3.86 -0.42 -0.14", "C 3.13 0.34 0.96", "C 2.32 1.54 0.45", "H 5.82 -3.30 -0.36", "H 6.07 -1.78 -1.23", "H 4.59 -2.71 -1.49", "H 5.37 -1.30 1.12", "H 3.94 -2.28 0.92", "H 4.55 0.26 -0.67", "H 3.15 -0.77 -0.89", "H 3.84 0.70 1.70", "H 2.46 -0.34 1.49", "H 2.99 2.27 -0.01", "H 1.84 2.03 1.30", "H 0.68 2.09 -0.85", "H 1.68 0.81 -1.51", "H 0.65 -1.12 -0.36", "H -1.67 0.33 -1.42", "O -11.44 -2.62 -2.04", "O -9.90 -0.89 -3.38", "O -5.56 0.33 -2.35", "O -9.30 3.52 -2.35", "O -8.78 -4.21 -3.81", "H -8.38 3.50 -2.05", "H -13.97 -2.74 -1.98", "O -13.62 2.33 -3.35", "O -11.10 2.47 -4.03", "H -4.66 0.26 -2.01", "O -7.37 -0.71 -4.04", "H -11.17 -3.54 -1.94", "O -6.19 -4.07 -3.37", "Si -5.81 -0.35 -3.82", "O -7.82 -5.81 -2.05", "Si -11.16 -1.90 -3.47", "Si -7.46 -5.07 -3.46", "O -2.39 0.68 -1.99", "O -12.49 -1.03 -3.79", "O -5.00 -1.73 -3.95", "Si -9.55 2.84 -3.82", "O -8.73 1.46 -3.94"]}, "run_times": ["the ground state of a slab in VASP, in PBEsol and then r²SCAN and then HSE06, with its answer to a field (133 atoms): 1,591 s on 16 vCPUs (AMD EPYC).", "a core hole of a slab in VASP, in PBEsol and then r²SCAN and then HSE06, 4 runs (133 atoms): 510 to 855 s each on 16 vCPUs (AMD EPYC, Intel Xeon)."]}